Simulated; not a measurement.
{"formula": "BaMgAu2In", "space_group": "I-4m2", "property": "Bader charges", "method": {"name": "r²SCAN, with Bader's analysis of the density", "program": "our DFT code", "known_error": "In our tests on over 100 crystals, our DFT code's and VASP's mean charges of an element differed by 0.01 e in the median, and by about 0.3 e at most, in perchlorates, where our DFT code's match a calculation with all the electrons."}, "notes": ["A Bader charge is not an oxidation state: in a salt it's usually smaller, and in an alloy it also counts how the atoms share the space.", "Our own script averages the atoms' charges, and gives any maximum of the density on a bond between two like atoms of a non-metal or metalloid to those atoms.", "Electrons between the atoms, as in an electride, count as an atom's unless the density has a maximum there.", "The values leave out spin–orbit coupling."], "values": {"mean_charges_e": {"Ba": 1.31, "Mg": 1.47, "Au": -1.45, "In": 0.12}, "mean_basin_volumes_Å3": {"Ba": 27.3, "Mg": 8.0, "Au": 33.9, "In": 25.3}}, "structure": {"cell": {"a": 4.536, "c": 12.483}, "sites": [["Ba", "2a", 0, 0, 0], ["Mg", "2c", 0, 0.5, 0.25], ["Au", "4e", 0, 0, 0.384], ["In", "2d", 0, 0.5, 0.75]], "relaxed_in": "r²SCAN", "starting_structure": "a calculated one from the Alexandria database"}, "ground_state": {"method": "r²SCAN", "program": "our DFT code", "energy_above_hull_meV_per_atom": 22, "magnetic_order": "none"}, "run_times": {"this_property": ["Our DFT code, r²SCAN single point with Bader charges (5 atoms, 800 k-points): 24 s on 4 vCPUs (AMD EPYC)."]}}